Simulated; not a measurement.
{"formula": "Sr3Ni6Sb4As2", "space_group": "Immm", "property": "electric field gradients and quadrupole couplings", "method": {"name": "r²SCAN", "program": "our DFT code", "known_error": "In our tests on 74 crystals, 83 quadrupole couplings of various elements lay typically 10% from the measured ones, and within 25% four times in five, though small ones can be far off."}, "notes": ["The gradients are for atoms at rest. Vzz is the tensor's principal value of largest size. A coupling is the size of eQVzz/h, for the isotope's tabulated quadrupole moment Q (Stone, IAEA, INDC(NDS)-0833, 2021). A site's number counts its element's sites in the structure's order.", "Spin–orbit coupling is left out, which can move the gradients at and beside Sb. In our tests it moved some heavy elements' by next to nothing, and Bi's in Bi₂Se₃ by over half."], "caution": "Some of these results are doubtful; see the notes after them.", "structure": {"cell": {"a": 4.302, "b": 10.693, "c": 13.044}, "sites": [["Sr", "2a", 0, 0, 0], ["Sr", "4i", 0, 0, 0.3388], ["Ni", "4h", 0, 0.2336, 0.5], ["Ni", "8l", 0, 0.2592, 0.1488], ["Sb", "8l", 0, 0.3555, 0.3292], ["As", "4g", 0, 0.3692, 0]], "relaxed_in": "r²SCAN", "starting_structure": "a calculated one, made by putting other elements into a structure from the Materials Project or the Crystallography Open Database and relaxing it with the learned potential PET-OMat"}, "values": {"sites": {"Sr1": {"Vzz_1e21_V_per_m2": -1.7, "asymmetry": 0.86, "isotope": "87Sr", "quadrupole_coupling_size_MHz": 12.5, "highest_NQR_line_MHz": 1.96}, "Sr2": {"Vzz_1e21_V_per_m2": 1.37, "asymmetry": 0.91, "isotope": "87Sr", "quadrupole_coupling_size_MHz": 10.1, "highest_NQR_line_MHz": 1.57}, "Ni1": {"Vzz_1e21_V_per_m2": 0.43, "asymmetry": 0.04, "isotope": "61Ni", "quadrupole_coupling_size_MHz": 1.67, "highest_NQR_line_MHz": 0.837}, "Ni2": {"Vzz_1e21_V_per_m2": 2.24, "asymmetry": 0.03, "isotope": "61Ni", "quadrupole_coupling_size_MHz": 8.78, "highest_NQR_line_MHz": 4.39}, "Sb": {"Vzz_1e21_V_per_m2": 22.7, "asymmetry": 0.15, "isotope": "121Sb", "quadrupole_coupling_size_MHz": 298, "highest_NQR_line_MHz": 89.0}, "As": {"Vzz_1e21_V_per_m2": 12.7, "asymmetry": 0.41, "Vzz_axis": "along b", "isotope": "75As", "quadrupole_coupling_size_MHz": 95.8, "highest_NQR_line_MHz": 49.2}}}, "ground_state": {"method": "r²SCAN", "program": "our DFT code", "energy_above_hull_meV_per_atom": 25, "magnetic_order": "none"}, "notes_on_the_results": {"notes": ["By Löwdin's projections, As's p orbital along the axis of Vzz holds 1.13 electrons, and the two across it 1.32 each on average. These counts move charge from anions to cations, so they compare only between sites with like neighbours, and to about 0.03 electron. In our tests an imbalance of under 0.2 electron followed the gradient poorly.", "The gradient at Ni1 and Ni2 is less sure than the known error says. In our repeats of gradients over 0.3 × 10²¹ V/m² that passed our other checks, our DFT code's and VASP's sizes differed by over a quarter at 17 of 48 sites of Ni and 12 of 44 of Ir, against 4% of all others.", "At Sr1, Sr2, Ni1, Ni2 and Sb, a coarser mesh of k-points may change the gradient by up to a quarter, or by 0.04 × 10²¹ V/m² where it is small.", "Where the asymmetry is near 1, Vzz's sign and axis say little."]}, "run_times": {"this_property": ["Our DFT code, r²SCAN single point with electric field gradients, 2 runs (15 atoms): 16 s (288 k-points) and 27 s (648 k-points) on 16 vCPUs (AMD EPYC).", "Our DFT code, r²SCAN single point (15 atoms, 288 k-points): 20 s on 16 vCPUs (AMD EPYC).", "Together these used 17 vCPU-minutes."]}}